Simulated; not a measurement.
{"formula": "Cs2RbEuF6", "space_group": "P2_1/c", "property": "band gap", "method": {"name": "HSE06, without phonons or spin–orbit coupling", "program": "dft", "known_error": "We have no test on trivalent europium, whose empty 4f level may set the gap, and in our tests on three chalcogenides of divalent europium, whose gaps start from 4f levels, HSE06 was 1 to 1.5 eV narrower than the measured gap."}, "notes": ["The least direct gap is taken within one spin.", "HSE06 with spin–orbit coupling isn't set up here for magnets.", "Spin–orbit coupling, which is left out, splits a partly filled f shell, and may change this gap markedly.", "Coordinates of k are in the reciprocal axes of the conventional cell.", "The remaining notes are on the crystal's structure and ground state.", "r²SCAN puts Eu's filled 4f levels too high, which narrows the gap of a compound of divalent Eu or closes it, and its volume can be 5% too small. It also binds trivalent Eu too weakly, by about 0.6 eV for each Eu atom beyond its usual error, in our test against measurement.", "r²SCAN can choose the wrong magnetic order, or give one to a crystal that really has none."], "caution": "The crystal's structure or ground state is in some doubt; see the notes after the results.", "structure": {"cell": {"a": 6.872, "b": 6.91, "c": 11.859, "beta": 125.57}, "sites": [["Cs", "4e", 0.259, 0.0319, 0.7492], ["Rb", "2a", 0, 0, 0], ["Eu", "2d", 0.5, 0, 0.5], ["F", "4e", 0.1963, 0.0345, 0.2773], ["F", "4e", 0.2864, 0.6927, 0.0406], ["F", "4e", 0.3557, 0.2474, 0.0475]], "relaxed_in": "r²SCAN", "starting_structure": "a guess, made by putting other elements into another crystal's structure, and relaxing or resizing it with learned potentials"}, "values": {"band_gap_eV": 5.28, "gap_type": "indirect, but nearly direct", "valence_top_at": "Γ", "conduction_bottom_at": "zone-boundary point k = (0, 0.5, 0.5)", "least_direct_gap_eV": 5.3, "least_direct_gap_at": "Γ", "band_gap_with_spin_orbit_eV": null}, "ground_state": {"method": "r²SCAN", "program": "dft", "energy_above_hull_meV_per_atom": 0, "band_gap_eV": 0.99, "magnetic_order": "ferromagnetic", "kind_of_order_is_decided_in_this_method": false}, "notes_on_the_results": {"notes": ["Both edges belong to the majority spin.", "The remaining notes are on the crystal's structure and ground state.", "Learned potentials relaxed some other structures of this formula and put them higher, and DFT didn't calculate them, so one may still be lower.", "Its Eu has a moment of about 6 μB, which marks it as trivalent, or nearly so. The real trivalent ion has no moment in its ground state, since its orbital moment, which is left out here, cancels its spin. r²SCAN also puts its one empty majority-spin 4f level at or just above the Fermi level, which closes any real gap or makes it far too narrow.", "The magnetic order is undecided, since the lowest states are too close to rank with confidence."]}, "run_times": {"this_property": ["HSE06 single point with band energies (20 atoms, 18 k-points, bands at 7 k-points, spin-polarised): 46 s on 16 vCPUs (AMD EPYC)."]}}